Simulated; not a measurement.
{"film": "amorphous In–Zn oxide (In:Zn = 2:1)", "defect": "one added H", "series": "Added H atoms in amorphous In–Zn oxide (In:Zn = 2:1), from site to site", "method": "Plane-wave PAW DFT in our DFT code, at the one k-point (¼, ¼, ¼) and at the film's own fixed lattice. r²SCAN found the structures, with the middle of a smooth cutoff at 330 eV in the searches and then at 540 eV. HSE06, DD-PBE0 and HISS are single points at those structures, at 510 eV. DD-PBE0 has 1/ε∞ = 0.246 of exact exchange, by the film's calculated ε∞, and HISS is a double range-separated hybrid. An even number of electrons was relaxed without spin, and then tested for a lower magnetic state in r²SCAN, but in the hybrids only at saddles with a narrow gap. \"HSE06, relaxed\" is no single point, but has each structure converged again in HSE06. At each charge DFT relaxed starting structures about the site, and for a full shell that stayed there a learned potential proposed more. The lowest form at the site was taken, which needn't be the lowest in the cell. Where hops were searched, it then settled, step by step, into any lower minimum that it reaches with its electrons kept, either over less than 0.2 eV or, if that minimum is no hop away, by a way no higher than its lowest hop. Values are for the settled form unless they say otherwise. H was searched throughout one sphere, of radius 3.5 Å about an O, so its forms lie at different places. At +1 it's a hydroxyl. At −1 it was searched as H⁻ on metal, and separately as a hydroxyl beside two electrons that metals trap within 4.2 Å of the H, and a level takes the lower of those in each method unless it says otherwise. That second search mostly began by drawing two metals together as the O between them made way. It had no learned potential, hops or settling, so how fast its form arises is unknown, and charge 0 wasn't started from it. A hop moves an O or H by over 1.5 Å to another site, or changes what an H is bonded to. It keeps any trapped electrons at every minimum and saddle on its way, and in r²SCAN has a barrier back of at least 0.15 eV. Its barrier is r²SCAN's highest saddle over the start, with no zero-point energy or correction for images. Where it has several, those within 0.1 eV of that one were tested too, and some lower ones, as where its prefactor is large. Its rate adds the waiting time over any of them that lengthens the wait by a quarter or more in some method. An untested one may still be the slowest. A rate is along that one way, and counts no time in any minimum but the start. A hop's end may fall further. A single hop may be undone, so these aren't the activation energies of diffusion. Climbing-image nudged elastic bands (NEBs) ran towards the likeliest neighbouring minima. A saddle was sought at each hump, and any that converged was relaxed down both sides, until saddles, or NEBs with no hump, joined the two ends, or a few rounds had run. The lowest hops found are given, with each sort of end in turn. Rates are from harmonic transition-state theory with quantum modes and no thermal expansion, times Skodje and Truhlar's tunnelling factor for a parabolic barrier. A prefactor is one saddle's rate divided by exp(−barrier/kT), so it includes the zero-point energy, which the barrier leaves out. Every method's rate has r²SCAN's prefactor, in which any other mode within 15 cm⁻¹ of zero counts as 15. The modes are the whole cell's, at the lower cutoff. Structures and charges are r²SCAN's. In, Ga and Zn count as bonded to O within 2.65, 2.35 and 2.5 Å, and to H within 2.45, 2.2 and 2.25. A bond to O is broken or made if it passes that by 0.15 Å on both sides. Coordinates are in Å from the O, the vacant site, the H or the middle of two H.", "film's_making": "The film is modelled by 8 cubic, periodic and stoichiometric cells of 168 atoms, with no surface and no hydrogen of their own. A learned potential cooled each from a melt, at 30 K/ps from 1,900 to 700 K, at no pressure. Most compositions were cooled more slowly, but those like this one then tend to crystallise. r²SCAN relaxed the cells to zero pressure, though a cube keeps a shear stress of about 1 GPa, and aged them: it put a vacancy (neutral, and +2) or a proton at each O, or a hydride beside each metal atom, relaxed, undid that and relaxed again, and kept any form that was over 0.04 eV lower with no O–O or metal–metal bond. A wider search can still find lower ones. A sputtered or ALD film isn't made so, and its structure may differ.", "known_errors": "At 34 sites r²SCAN's search was repeated with twice the effort and another seed. Of their 50 lowest barriers, 37 stayed within 0.05 eV. The rest moved by a median of 24%, and three several-fold, mostly as the defect began in another form. At the full cutoff and with opposite finite differences, 12 hops' r²SCAN prefactors moved by 0.08 of a decade (root mean square; 20%), but the harmonic approximation itself wasn't tested. Converged again in cells eight times as large, in r²SCAN at the lower cutoff, 61 barriers moved by 0.10 eV (root mean square; 12% of their mean), and most where the defect rearranges the film widely. Nine more had saddles whose filled level lay over r²SCAN's conduction edge or within 0.3 eV of it, and at least four of those ionised. Even with their electrons kept at the defect, the nine fell by 25% on average (17% in HSE06 at those structures), and two by over 75%. At the same structures, 31 r²SCAN barriers differed in VASP by 0.05 eV (root mean square; 6%). Against the RPA at the same structures, 36 barriers of defects with H were on average 12% lower in r²SCAN, and 7 to 8% in HSE06 and DD-PBE0, while HISS's scattered by 12%. For 24 of bare vacancies, the root mean square difference was 5% in HSE06 and DD-PBE0, 10% in r²SCAN and 14% in HISS. ", "lab_check": "We found no measurement of single hops in a film, or of H⁻'s, so only H⁺'s long-range diffusion was tested. For H⁺ in crystalline In₂O₃, HSE06's diffusivity at 450 °C was 6 times the measured one, within our bar of 30 times, but its activation energy was 44% (0.21 eV) too high, which misses our bar of 25%. In amorphous InGaZnO₄, HSE06's diffusivity (a geometric mean of eight cells) was off from four measured ones by a factor of 12 (from the logarithms' root mean square), within the bar of 30, being about 12 times too low at 100 °C and 19 times too high at 400. Its activation energy was 54% (0.44 eV) over the slope through those four, which misses the bar of 25%, and the other methods' were 46 to 68% over. The search was widened after the first comparison, in which HSE06 had a factor of 14 and 61%. The four are from one study, by way of a later paper's figure, of films rich in H whose ratio we took to be 1:1:1, and don't lie on one line: deuterium's slope up to 200 °C is 0.89 eV, and H's from 300 °C is 1.29. In crystalline ZnO, where we set no bar as measured slopes disagree, HSE06's diffusivity at 300 °C was about 85 times two measured ones, which traps may lower. Models of films' anneals and transistors' drift that were built on like calculations have missed their tests against measurements.", "cell": {"atoms": "In48 Zn24 O96", "side_Å": 12.98, "film's_density_g/cm³": 6.48}, "site": "cell 5, site 96, an O that was chosen at random, apart from its cell's others", "charges": [{"charge": "+1", "start": {"hydrogen_is": "a hydroxyl", "hydrogen": [{"nearest_O_Å": 0.994, "next_O_Å": 1.71, "between_those_O_Å": 2.68, "nearest_O's_metals": "In at 2.11 Å (5 O), In at 2.28 Å (6 O)", "Bader_charge_e": 0.61}]}, "search": "18 relaxations at neighbouring places, 29 NEBs and 26 saddles", "hops": [{"hop": "the proton moves to another O", "saddles_on_the_way": 1, "H_moves_Å": [1.19], "film's_change": {"furthest_move": "In by 0.39 Å", "bonds_made": "1 In–O"}, "saddle": {"its_unstable_mode_moves_most": "H", "hydrogen": [{"nearest_O_Å": 1.217, "next_O_Å": 1.23, "between_those_O_Å": 2.38, "nearest_O's_metals": "In at 2.14 Å (5 O), In at 2.36 Å (6 O), In at 2.40 Å (6 O)", "Bader_charge_e": 0.6}], "atoms_within_3.5_Å_of_the_moving_H_xyz": "H 0.00 0.00 0.00; O -0.82 -0.69 -0.57; O 0.57 0.39 1.02; In -1.46 -0.07 1.66; In 0.83 -2.30 -0.07; O -0.42 2.17 -1.36; In -1.48 0.60 -2.14; O -0.41 -2.13 1.69; O 1.99 -1.54 -1.77; Zn -0.82 2.97 0.33; In 1.98 1.74 1.65; O -1.85 2.01 1.68; Zn 1.41 2.25 -1.95; O 2.32 -2.10 1.48; In 1.10 -1.41 3.00", "imaginary_wavenumber_cm⁻¹": 1064}, "end": {"hydrogen_is": "a hydroxyl", "hydrogen": [{"nearest_O_Å": 0.992, "next_O_Å": 1.76, "between_those_O_Å": 2.58, "nearest_O's_metals": "In at 2.17 Å (5 O), In at 2.42 Å (6 O), In at 2.55 Å (6 O)", "Bader_charge_e": 0.6}]}, "end_over_the_start_eV": {"r²SCAN": 0.61, "HSE06": 0.61, "DD-PBE0": 0.61, "HISS": 0.61, "HSE06, relaxed": 0.61}, "barrier_eV": {"r²SCAN": 0.77, "HSE06": 0.8, "DD-PBE0": 0.81, "HISS": 0.89, "HSE06, relaxed": 0.79}, "barrier's_range_across_methods": {"eV": 0.11, "percent_of_their_mean": 14}, "zero-point_change_eV": -0.13, "rates": {"100 °C": {"prefactor_THz": 1100.0, "log10_of_the_rate_per_second": {"r²SCAN": 4.6, "HSE06": 4.2, "DD-PBE0": 4.2, "HISS": 3.1, "HSE06, relaxed": 4.3}, "range_in_decades": 1.5, "H's_rate_over_D's": 2.9}, "250 °C": {"prefactor_THz": 410.0, "log10_of_the_rate_per_second": {"r²SCAN": 7.2, "HSE06": 6.9, "DD-PBE0": 6.8, "HISS": 6.1, "HSE06, relaxed": 7.0}, "range_in_decades": 1.1, "H's_rate_over_D's": 2.3}, "400 °C": {"prefactor_THz": 240.0, "log10_of_the_rate_per_second": {"r²SCAN": 8.6, "HSE06": 8.4, "DD-PBE0": 8.3, "HISS": 7.7, "HSE06, relaxed": 8.4}, "range_in_decades": 0.8, "H's_rate_over_D's": 2.0}}}, {"hop": "the proton moves to another O", "saddles_on_the_way": 1, "H_moves_Å": [4.37], "film's_change": {"furthest_move": "In by 0.43 Å", "bonds_made": "1 In–O"}, "saddle": {"its_unstable_mode_moves_most": "H", "hydrogen": [{"nearest_O_Å": 0.975, "next_O_Å": 2.0, "between_those_O_Å": 2.79, "nearest_O's_metals": "Zn at 1.96 Å (4 O), In at 2.14 Å (6 O)", "Bader_charge_e": 0.52}], "atoms_within_3.5_Å_of_the_moving_H_xyz": "H 0.00 0.00 0.00; O 0.42 -0.56 0.68; O -1.40 1.44 0.00; Zn 2.06 0.36 0.10; In -1.16 0.08 1.97; In -1.81 -0.48 -1.35; O -2.53 -0.77 0.60; O -0.28 -0.05 -2.80; O 1.67 2.31 0.24; O 0.24 -2.61 -1.40; O 2.62 -0.54 -1.49; In -0.23 3.07 0.60; O -0.45 2.03 2.53", "imaginary_wavenumber_cm⁻¹": 188}, "end": {"hydrogen_is": "a hydroxyl", "hydrogen": [{"nearest_O_Å": 0.993, "next_O_Å": 1.67, "between_those_O_Å": 2.63, "nearest_O's_metals": "Zn at 1.96 Å (4 O), In at 2.20 Å (6 O), In at 2.36 Å (6 O)", "Bader_charge_e": 0.61}]}, "end_over_the_start_eV": {"r²SCAN": 0.37, "HSE06": 0.33, "DD-PBE0": 0.33, "HISS": 0.28, "HSE06, relaxed": 0.34}, "barrier_eV": {"r²SCAN": 1.02, "HSE06": 0.98, "DD-PBE0": 0.99, "HISS": 0.94, "HSE06, relaxed": 0.99}, "barrier's_range_across_methods": {"eV": 0.08, "percent_of_their_mean": 8}, "zero-point_change_eV": 0.01, "rates": {"100 °C": {"prefactor_THz": 1.9, "log10_of_the_rate_per_second": {"r²SCAN": -1.5, "HSE06": -1.0, "DD-PBE0": -1.1, "HISS": -0.4, "HSE06, relaxed": -1.1}, "range_in_decades": 1.1, "H's_rate_over_D's": 1.0}, "250 °C": {"prefactor_THz": 2.2, "log10_of_the_rate_per_second": {"r²SCAN": 2.5, "HSE06": 2.9, "DD-PBE0": 2.8, "HISS": 3.3, "HSE06, relaxed": 2.8}, "range_in_decades": 0.8, "H's_rate_over_D's": 1.0}, "400 °C": {"prefactor_THz": 2.4, "log10_of_the_rate_per_second": {"r²SCAN": 4.7, "HSE06": 5.0, "DD-PBE0": 5.0, "HISS": 5.4, "HSE06, relaxed": 5.0}, "range_in_decades": 0.6, "H's_rate_over_D's": 1.0}}}, {"hop": "the proton moves to another O", "saddles_on_the_way": 2, "at_the_highest": "a rearrangement on the way", "H_moves_Å": [2.21], "film's_change": {"furthest_move": "Zn by 1.58 Å", "move_over_0.5_Å": "1 Zn and 2 O", "bonds_broken": "3 Zn–O", "bonds_made": "2 In–O and 1 Zn–O"}, "saddle": {"its_unstable_mode_moves_most": "Zn", "hydrogen": [{"nearest_O_Å": 0.973, "next_O_Å": 2.08, "between_those_O_Å": 2.85, "nearest_O's_metals": "Zn at 2.05 Å (4 O), Zn at 2.23 Å (3 O), In at 2.27 Å (6 O)", "Bader_charge_e": 0.53}], "atoms_within_3.5_Å_of_the_moving_H_xyz": "H 0.00 0.00 0.00; O -0.93 -0.27 -0.04; O 0.98 1.83 -0.06; Zn -0.62 0.79 -1.97; Zn -1.30 1.01 1.51; In 2.41 -0.80 -0.03; In -0.90 -2.53 -0.24; O 1.19 -2.37 -0.61; O 0.17 0.56 2.81; O 0.05 -0.50 -3.04; O -1.39 2.40 -1.52; In 1.79 1.71 1.98; O 2.74 0.29 -1.88; O -0.53 -2.77 1.93; O 2.18 -1.90 1.88", "imaginary_wavenumber_cm⁻¹": 63}, "end": {"hydrogen_is": "a hydroxyl", "hydrogen": [{"nearest_O_Å": 0.968, "next_O_Å": 2.47, "between_those_O_Å": 3.22, "nearest_O's_metals": "Zn at 1.99 Å (4 O), In at 2.23 Å (6 O)", "Bader_charge_e": 0.57}]}, "end_over_the_start_eV": {"r²SCAN": 0.8, "HSE06": 0.86, "DD-PBE0": 0.86, "HISS": 0.84, "HSE06, relaxed": 0.86}, "barrier_eV": {"r²SCAN": 1.13, "HSE06": 1.18, "DD-PBE0": 1.18, "HISS": 1.19, "HSE06, relaxed": 1.19}, "barrier's_range_across_methods": {"eV": 0.06, "percent_of_their_mean": 5}, "zero-point_change_eV": 0.0, "rates": {"100 °C": {"prefactor_THz": 3.9, "log10_of_the_rate_per_second": {"r²SCAN": -2.7, "HSE06": -3.3, "DD-PBE0": -3.3, "HISS": -3.5, "HSE06, relaxed": -3.4}, "range_in_decades": 0.8, "H's_rate_over_D's": 1.0}, "250 °C": {"prefactor_THz": 4.4, "log10_of_the_rate_per_second": {"r²SCAN": 1.8, "HSE06": 1.3, "DD-PBE0": 1.3, "HISS": 1.2, "HSE06, relaxed": 1.2}, "range_in_decades": 0.6, "H's_rate_over_D's": 1.0}, "400 °C": {"prefactor_THz": 4.8, "log10_of_the_rate_per_second": {"r²SCAN": 4.2, "HSE06": 3.9, "DD-PBE0": 3.9, "HISS": 3.8, "HSE06, relaxed": 3.8}, "range_in_decades": 0.5, "H's_rate_over_D's": 1.0}}}]}, {"charge": "−1", "start": {"hydrogen_is": "H on metal", "hydrogen": [{"nearest_O_Å": 2.664, "its_metals": "In at 1.92 Å (5 O), In at 1.97 Å (5 O), In at 2.22 Å (5 O)", "Bader_charge_e": -0.5}]}, "search": "22 relaxations at neighbouring places, 17 NEBs and 23 saddles", "ionising": "It can give electrons to the conduction band, as it becomes a hydroxyl. In r²SCAN the lowest such way found has its top 0.81 eV over the start. That is only an upper bound, and has no rate, since the band lies well over its true edge at this k-point.", "hops": [{"hop": "H moves among the metals", "saddles_on_the_way": 2, "H_moves_Å": [2.91], "film's_change": {"furthest_move": "O by 1.95 Å", "move_over_0.5_Å": "2 O and 1 Zn", "bonds_broken": "2 In–O and 1 Zn–O", "bonds_made": "5 In–O and 1 Zn–O"}, "saddle": {"its_unstable_mode_moves_most": "H", "hydrogen": [{"nearest_O_Å": 2.321, "its_metals": "In at 1.87 Å (5 O), Zn at 2.15 Å (4 O), In at 2.42 Å (6 O)", "Bader_charge_e": -0.41}], "atoms_within_3.5_Å_of_the_moving_H_xyz": "H 0.00 0.00 0.00; In 0.99 0.08 1.58; Zn -0.02 -1.92 -0.96; O 1.76 -1.37 -0.64; In -0.10 2.20 -1.00; O -1.19 0.15 2.17; O -2.01 1.41 -0.74; O 0.84 2.31 0.93; O 0.93 0.91 -2.44; O -0.55 -2.59 1.02; Zn -2.59 -0.39 -1.30; O -1.24 -1.20 -2.41; Zn -2.66 1.27 1.23; Zn 2.44 -0.43 -2.17; In -2.24 -1.76 1.95", "imaginary_wavenumber_cm⁻¹": 66}, "end": {"hydrogen_is": "H on metal", "hydrogen": [{"nearest_O_Å": 2.418, "its_metals": "Zn at 1.72 Å (4 O), Zn at 1.77 Å (4 O)", "Bader_charge_e": -0.45}]}, "end_over_the_start_eV": {"r²SCAN": 0.2, "HSE06": 0.02, "DD-PBE0": 0.04, "HISS": -0.14, "HSE06, relaxed": 0.03}, "barrier_eV": {"r²SCAN": 0.66, "HSE06": 0.51, "DD-PBE0": 0.52, "HISS": 0.4, "HSE06, relaxed": 0.5}, "barrier's_range_across_methods": {"eV": 0.26, "percent_of_their_mean": 50}, "zero-point_change_eV": 0.02, "other_saddles_that_slow_it": [{"over_r²SCAN's_highest_eV": {"r²SCAN": -0.01, "HSE06": 0.02, "DD-PBE0": 0.01, "HISS": 0.05}, "imaginary_wavenumber_cm⁻¹": 47, "zero-point_change_eV": 0.03, "prefactor_THz": {"100 °C": 0.47, "250 °C": 0.6, "400 °C": 0.66}}], "rates": {"100 °C": {"prefactor_THz": 0.5, "log10_of_the_rate_per_second": {"HSE06": 4.4, "DD-PBE0": 4.3, "HISS": 5.4, "HSE06, relaxed": 4.5}, "range_in_decades": 1.2, "H's_rate_over_D's": 1.1}, "250 °C": {"prefactor_THz": 0.53, "log10_of_the_rate_per_second": {"HSE06": 6.4, "DD-PBE0": 6.4, "HISS": 7.2, "HSE06, relaxed": 6.5}, "range_in_decades": 0.9, "H's_rate_over_D's": 1.0}, "400 °C": {"prefactor_THz": 0.54, "log10_of_the_rate_per_second": {"HSE06": 7.6, "DD-PBE0": 7.5, "HISS": 8.2, "HSE06, relaxed": 7.7}, "range_in_decades": 0.7, "H's_rate_over_D's": 1.0}}, "notes": ["At the saddle, in r²SCAN, the highest filled level lies over the conduction edge or within 0.3 eV of it, so in a larger cell the band may take its electrons.", "At the end, in r²SCAN, the highest filled level lies over the conduction edge or within 0.3 eV of it, so in a larger cell the band may take its electrons.", "Its rates, and H's over D's (in r²SCAN), count the other saddle given too, while the barrier and the prefactor beside them are those of r²SCAN's highest alone. A height over it is from single points at both saddles, as the search left them, with spin tested only at a narrow gap. Relaxed HSE06 takes HSE06's."]}, {"hop": "from H on metal to a hydroxyl", "saddles_on_the_way": 1, "H_moves_Å": [2.95], "film's_change": {"furthest_move": "In by 0.63 Å", "move_over_0.5_Å": "2 In", "bonds_broken": "2 In–O", "bonds_made": "1 In–O"}, "saddle": {"its_unstable_mode_moves_most": "H", "hydrogen": [{"nearest_O_Å": 1.453, "its_metals": "In at 2.10 Å (5 O), In at 2.16 Å (5 O), In at 2.35 Å (5 O), In at 2.39 Å (5 O)", "Bader_charge_e": -0.18}], "atoms_within_3.5_Å_of_the_moving_H_xyz": "H 0.00 0.00 0.00; O 0.48 1.20 0.67; In -1.01 -0.23 -1.82; In 2.01 -0.06 -0.78; In -1.21 0.68 1.90; In 0.13 -2.26 0.76; O 0.80 0.92 -2.35; O 2.19 -1.52 0.73; O -1.94 1.67 -1.05; O 0.06 -1.00 2.58; O -2.00 -2.23 1.21; In 0.01 2.81 -1.72; Zn 2.24 2.17 1.35; O -2.88 -1.09 -1.58; O 3.22 1.37 -0.07", "imaginary_wavenumber_cm⁻¹": 1388}, "end": {"hydrogen_is": "a hydroxyl", "hydrogen": [{"nearest_O_Å": 0.966, "next_O_Å": 2.27, "between_those_O_Å": 3.09, "nearest_O's_metals": "Zn at 2.13 Å (4 O), In at 2.18 Å (5 O)", "Bader_charge_e": 0.54}], "trapped_electrons": {"of_the_highest_filled_level": "In with 4 O has 19% (and gains 0.68 e), In with 5 O has 9% (and gains 0.31 e)", "closest_of_those_metals": "In–In at 3.03 Å, against 3.70 in the perfect film"}}, "end_over_the_start_eV": {"r²SCAN": -0.39, "HSE06": -0.56, "DD-PBE0": -0.55, "HISS": -0.42, "HSE06, relaxed": -0.56}, "barrier_eV": {"r²SCAN": 1.08, "HSE06": 1.1, "DD-PBE0": 1.12, "HISS": 1.37, "HSE06, relaxed": 1.04}, "barrier's_range_across_methods": {"eV": 0.33, "percent_of_their_mean": 29}, "zero-point_change_eV": -0.08, "rates": {"100 °C": {"prefactor_THz": 670.0, "log10_of_the_rate_per_second": {"HSE06": -0.1, "DD-PBE0": -0.2, "HISS": -3.6, "HSE06, relaxed": 0.8}, "range_in_decades": 4.4, "H's_rate_over_D's": 5.1}, "250 °C": {"prefactor_THz": 160.0, "log10_of_the_rate_per_second": {"HSE06": 3.6, "DD-PBE0": 3.5, "HISS": 1.0, "HSE06, relaxed": 4.2}, "range_in_decades": 3.1, "H's_rate_over_D's": 2.3}, "400 °C": {"prefactor_THz": 100.0, "log10_of_the_rate_per_second": {"HSE06": 5.7, "DD-PBE0": 5.6, "HISS": 3.8, "HSE06, relaxed": 6.2}, "range_in_decades": 2.4, "H's_rate_over_D's": 1.8}}, "notes": ["At the saddle, in r²SCAN, the highest filled level lies over the conduction edge or within 0.3 eV of it, so in a larger cell the band may take its electrons.", "At the end, in r²SCAN, the highest filled level lies over the conduction edge or within 0.3 eV of it, so in a larger cell the band may take its electrons."]}]}], "note_on_the_runs": "A run of rough relaxations has up to four, with the time of all and the steps of the longest.", "run_times": ["rough r²SCAN relaxations of a search, in our DFT code, 8 runs (169 atoms): 219 to 731 s each on 4 vCPUs (AMD EPYC).", "rough r²SCAN bands, with their saddles and descents, in our DFT code, 46 runs (169 atoms): 69 to 2,218 s each on 8 vCPUs (AMD EPYC).", "r²SCAN saddle search and single point, in our DFT code, 6 runs (169 atoms): 218 to 432 s each on 8 vCPUs (AMD EPYC, Intel Xeon).", "single points in HSE06, DD-PBE0, HISS, with the search for lower states, in our DFT code, 8 runs (169 atoms): 39 to 112 s each on one H200.", "HSE06 saddle search and single point, in our DFT code, 3 runs (169 atoms): 30 to 49 s each on one H200.", "r²SCAN relaxation and single point, in our DFT code, 5 runs (169 atoms): 183 to 268 s each on 8 vCPUs (AMD EPYC).", "single points in HSE06, DD-PBE0, HISS, with the search for lower states, in our DFT code, 2 runs (169 atoms): 48 to 56 s each on one H100.", "HSE06 relaxation and single point, in our DFT code, 5 runs (169 atoms): 22 to 28 s each on one H200.", "the whole cell's rough r²SCAN force constants, by finite differences, in our DFT code, 7 runs (169 atoms): 173 to 219 s each on one H200.", "HSE06 saddle search and single point, in our DFT code, 2 runs (169 atoms): 28 to 38 s each on one H100.", "rough r²SCAN relaxations of a search, in our DFT code, 3 runs (169 atoms): 79 to 275 s each on 8 vCPUs (AMD EPYC).", "the whole cell's rough r²SCAN force constants, by finite differences, in our DFT code, 2 runs (169 atoms): 219 to 236 s each on one H100.", "single points in r²SCAN, HSE06, DD-PBE0, HISS, with the search for lower states, in our DFT code, 5 runs (169 atoms): 41 to 116 s each on one H100."]}